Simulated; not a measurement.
{"formula": "InHfTaO6", "space_group": "P-31c", "property": "elastic stiffness", "method": {"name": "r²SCAN, from the stresses under strains of about 1% with the atoms relaxed, at 0 K", "program": "dft", "known_error": "In our tests of r²SCAN on semiconductors and insulators without moments, the bulk modulus was typically 6% from the measured one (167 crystals), and the shear modulus 4%, mostly too high (57)."}, "notes": ["The constants are the independent ones, in Voigt's notation, with x along a and y in the plane of a and b.", "The first three moduli are a polycrystal's, as Hill's means of Reuss's and Voigt's bounds, and they give the sound speeds and the Debye temperature. The hydrostatic bulk modulus is a single crystal's, in the limit of zero pressure. The minimum conductivity is Cahill's estimate of what vibrations alone would carry in the same solid fully disordered, at high temperature, and isn't the crystal's.", "An elastically stable crystal can still have unstable vibrations.", "The values leave out spin–orbit coupling.", "The remaining notes are on the crystal's structure and ground state.", "In a wide-gap oxide of Ti, V, Nb, Ta, Mo or W, the gap in r²SCAN is typically 0 to 15% below the measured edge of absorption, by our tests."], "values": {"bulk_modulus_GPa": 179, "shear_modulus_GPa": 83.8, "young_modulus_GPa": 217, "poisson_ratio": 0.3, "elastically_stable": true, "elastic_constants_GPa": {"C11": 354, "C12": 162, "C13": 115, "C33": 202, "C44": 78.5, "C15": -3.5}, "density_g_per_cm3": 8.53, "hydrostatic_bulk_modulus_GPa": 169, "bulk_modulus_bounds_GPa": [169, 188], "shear_modulus_bounds_GPa": [82.2, 85.3], "universal_anisotropy_index": 0.3, "bulk_over_shear_modulus": 2.13, "young_moduli_along_x_y_z_GPa": [257, 257, 151], "linear_compressibilities_along_x_y_z_per_TPa": [1.12, 1.12, 3.68], "longitudinal_sound_speed_km_per_s": 5.83, "transverse_sound_speed_km_per_s": 3.13, "mean_sound_speed_km_per_s": 3.5, "debye_temperature_K": 451, "minimum_lattice_thermal_conductivity_W_per_m_K": 1.3}, "structure": {"cell": {"a": 5.307, "c": 9.105}, "sites": [["In", "2b", 0, 0, 0], ["Hf", "2c", "1/3", "2/3", 0.25], ["Ta", "2d", "2/3", "1/3", 0.25], ["O", "12i", 0.013, 0.3541, 0.6331]], "relaxed_in": "r²SCAN", "starting_structure": "a calculated one from the Alexandria database"}, "ground_state": {"method": "r²SCAN", "program": "dft", "energy_above_hull_meV_per_atom": 98, "magnetic_order": "none"}, "run_times": {"this_property": ["r²SCAN relaxation in a fixed cell for the elastic constants, 5 runs (18 atoms, 144 k-points): from 7 s (2 steps) to 24 s (6 steps) on 16 vCPUs (AMD EPYC), summing to 1.7 min."]}}